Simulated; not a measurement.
{"formula": "Rh2SiAs", "space_group": "Pmn2_1", "property": "plasma frequency and Fermi velocity", "method": {"name": "r²SCAN", "program": "The DFT code and BoltzTraP2 26.3.1", "known_error": "In our tests on 28 metals, its plasma frequencies missed the measured ones by 13% in the median and were mostly too high, most of all in the magnets Fe and FeSn, at 1.7 and 2.6 times the measured."}, "notes": ["BoltzTraP2 interpolated the bands from 295 irreducible k-points. The sums over the Fermi surface are at 300 K, without spin–orbit coupling. The plasma frequency is Drude's, unscreened. All electrons are taken to have one mean free path λ, which isn't calculated. Correlations that make electrons heavier are left out."], "values": {"plasma_frequency_eV": 3.64, "rms_fermi_velocity_1e5_m_per_s": 7.0, "resistivity_times_mean_free_path_1e-16_ohm_m2": 26.4, "lowest_plasma_frequency_eV": 2.42, "highest_plasma_frequency_eV": 4.89, "resistivity_times_mean_free_path_along_best_axis_1e-16_ohm_m2": 14.7, "resistivity_times_mean_free_path_along_worst_axis_1e-16_ohm_m2": 61.5}, "structure": {"cell": {"a": 3.508, "b": 5.496, "c": 6.099}, "sites": [["Rh", "2a", 0, 0.2471, 0], ["Rh", "2a", 0, 0.7556, 0.1006], ["Si", "2a", 0, 0.0563, 0.3847], ["As", "2a", 0, 0.5702, 0.7261]], "relaxed_in": "r²SCAN", "starting_structure": "a calculated one from the Open Quantum Materials Database"}, "ground_state": {"method": "r²SCAN", "program": "dft", "energy_above_hull_meV_per_atom": 40, "magnetic_order": "none"}, "notes_on_the_results": {"notes": ["The plasma frequency is 4.89 eV along a, 3.16 along c and 2.42 along b, with a root mean square of 3.64. On their own k-mesh, these sums have 0.15 states per eV and atom at the Fermi level.", "The resistivity times λ is 14.7 × 10⁻¹⁶ Ω m² along a, 34.3 along c and 61.5 along b, with a harmonic mean of 26.4."]}, "run_times": {"this_property": ["r²SCAN single point with band energies (8 atoms, 400 k-points, bands at 120 k-points): 36 s on 4 vCPUs (Intel Xeon).", "r²SCAN single point with band energies, 2 runs (8 atoms, 400 k-points): 11 s (bands at 295 k-points) and 16 s (bands at 320 k-points) on 16 vCPUs (Intel Xeon).", "BoltzTraP2, band interpolation and Boltzmann transport, 2 runs (8 atoms, 3 bands): 5 s (295 irreducible k-points) and 6 s (120 irreducible k-points) on 4 vCPUs (AMD EPYC).", "Together these used 10 vCPU-minutes."]}}